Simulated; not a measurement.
{"formula": "Al2SiO5", "space_group": "Pnnm", "property": "dielectric response", "method": {"name": "r²SCAN perturbation theory, at 0 K", "program": "dft", "known_error": "In our tests against measurements, in r²SCAN, electronic permittivities of main-group and closed-shell compounds were typically 4% too high (65 crystals), and static ones under 20 were 4% off (85, mostly measured at room temperature)."}, "notes": ["The indices and the reflectance, at normal incidence, hold well below the gap and above the vibrations, and the polarisability is by Clausius and Mossotti's relation. A single permittivity is a mean over directions, and the single index and the reflectance follow from the mean electronic permittivity. The principal indices are listed lowest first, and the birefringence is their spread.", "Tensors have x along a and y in the plane of a and b, and a Born tensor is that of the atom at its site's listed position, with a row for each direction of the field. An element's sites are numbered in the structure's order.", "The listed frequencies are harmonic, at Γ and transverse, with each degenerate set given once. Stability away from Γ wasn't calculated.", "The remaining notes are on the crystal's structure and ground state.", "The gap in r²SCAN is typically 20 to 30% too narrow, by our tests."], "structure": {"cell": {"a": 7.791, "b": 7.897, "c": 5.558}, "sites": [["Al", "4e", 0, 0, 0.2418], ["Al", "4g", 0.1297, 0.3612, 0], ["Si", "4g", 0.2462, 0.7484, 0], ["O", "4g", 0.0773, 0.1371, 0], ["O", "4g", 0.1029, 0.5999, 0], ["O", "4g", 0.4247, 0.6376, 0], ["O", "8h", 0.2298, 0.8666, 0.2396]], "relaxed_in": "r²SCAN", "starting_structure": "a measured one from the Crystallography Open Database"}, "values": {"static_permittivity": 7.0, "electronic_permittivity": 2.66, "ionic_permittivity": 4.34, "refractive_index": 1.63, "principal_refractive_indices": [1.625, 1.63, 1.639], "birefringence": 0.014, "reflectance_below_the_gap": 0.058, "electronic_polarisability_Å3_per_formula_unit": 7.27, "static_permittivity_tensor": [[8.58, 0, 0], [0, 7.03, 0], [0, 0, 5.41]], "electronic_permittivity_tensor": [[2.69, 0, 0], [0, 2.66, 0], [0, 0, 2.64]], "born_charges_e": [{"site": "Al1", "mean": 2.97, "tensor": [[2.92, -0.03, 0], [-0.27, 2.91, 0], [0, 0, 3.08]]}, {"site": "Al2", "mean": 2.89, "tensor": [[2.93, 0.17, 0], [0.06, 3.12, 0], [0, 0, 2.63]]}, {"site": "Si", "mean": 3.21, "tensor": [[3.2, -0.32, 0], [-0.43, 3.27, 0], [0, 0, 3.17]]}, {"site": "O1", "mean": -1.85, "tensor": [[-1.59, -0.2, 0], [-0.17, -2.11, 0], [0, 0, -1.84]]}, {"site": "O2", "mean": -1.79, "tensor": [[-2.1, -0.17, 0], [-0.17, -2.23, 0], [0, 0, -1.05]]}, {"site": "O3", "mean": -1.83, "tensor": [[-1.9, 0.71, 0], [0.49, -1.74, 0], [0, 0, -1.85]]}, {"site": "O4", "mean": -1.8, "tensor": [[-1.73, 0.3, -0.32], [0.36, -1.61, -0.44], [-0.27, -0.4, -2.06]]}], "infrared_active_frequencies_cm-1": [153, 200, 204, 236, 247, 285, 289, 307, 352, 356, 367, 388, 410, 419, 433, 452, 517, 519, 545, 563, 578, 601, 625, 645, 665, 670, 731, 776, 794, 863, 874, 923, 927, 932, 968, 973], "permittivity_that_each_adds": [0.0, 0.06, 0.25, 0.0, 0.01, 0.67, 0.0, 0.17, 0.02, 0.18, 0.02, 0.11, 0.0, 0.49, 0.58, 0.13, 0.03, 0.03, 0.0, 0.01, 0.56, 0.02, 0.0, 0.33, 0.02, 0.0, 0.08, 0.02, 0.0, 0.17, 0.0, 0.0, 0.01, 0.19, 0.15, 0.01], "other_optical_frequencies_cm-1": [97, 171, 181, 191, 206, 214, 222, 242, 245, 279, 289, 298, 298, 307, 324, 325, 345, 348, 362, 373, 375, 383, 393, 398, 407, 418, 451, 461, 476, 483, 488, 547, 553, 557, 573, 588, 608, 610, 619, 632, 644, 653, 662, 694, 716, 719, 835, 836, 917, 932, 940, 940, 945, 952, 1022, 1070, 1115], "highest_polar_longitudinal_frequency_cm-1": 1088}, "measured": ["The measured refractive index is 1.643, for light polarised along a (quoted by the Handbook of Mineralogy). In this crystal's measurements the axes have been renamed where needed, so that a, b and c should be those of about 7.80, 7.91 and 5.56 Å. The papers and the calculated cell may name them otherwise.", "The measured refractive index is 1.636, for light polarised along b (quoted by the Handbook of Mineralogy). In this crystal's measurements the axes have been renamed where needed, so that a, b and c should be those of about 7.80, 7.91 and 5.56 Å. The papers and the calculated cell may name them otherwise.", "The measured refractive index is 1.632, for light polarised along c (quoted by the Handbook of Mineralogy). In this crystal's measurements the axes have been renamed where needed, so that a, b and c should be those of about 7.80, 7.91 and 5.56 Å. The papers and the calculated cell may name them otherwise.", "An index that is measured with visible or near-infrared light lies above its long-wavelength limit, and the more so the nearer the light is to the gap.", "Measured: refractive index 1.638 (andalusite, single crystal, at 589 nm, mean of principal indices).", "Measured: refractive index 1.638 (andalusite, at 589 nm, mean refractive index).", "Measured: refractive index 1.639 (andalusite, at 589 nm, mean over directions).", "Measured: size of the birefringence 0.01 (andalusite, single crystal, average value for the natural mineral).", "Measured: size of the birefringence 0.01 (andalusite, single crystal, at 589 nm).", "Measured: static permittivity 8.28 (measured on mineral powder).", "Measured: static permittivity 8.28 (andalusite)."], "ground_state": {"method": "r²SCAN", "program": "dft", "energy_above_hull_meV_per_atom": 0, "magnetic_order": "none"}, "notes_on_the_results": {"notes": ["Of the 4.34 that the ions add to the mean permittivity, 0.67 comes from the vibration at 285 cm⁻¹ (kinetic energy 54% Al and 42% O), 0.58 from that at 433 cm⁻¹ (65% O and 33% Al) and 0.56 from that at 578 cm⁻¹ (56% O and 44% Al). The lowest vibration that adds 0.1 or more is at 204 cm⁻¹ (61% Al and 31% O), and adds 0.25. The polar vibrations' mean frequency, weighted by what each adds and taken over inverse squares, is 384 cm⁻¹. That leaves out those under 204 cm⁻¹, which together add only 0.07.", "The lowest optical vibration's kinetic energy is 87% O, and the highest one's 71% O and 28% Si.", "The structure's symmetry forbids piezoelectricity."]}, "run_times": {"this_property": ["r²SCAN DFPT Γ-point phonons, permittivity and Born charges with their ground state (32 atoms, 24 k-points): 59 s on one H100 GPU."]}}